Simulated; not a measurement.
{"film": "amorphous InGaZnO₄ (cooled at 3 K/ps)", "defect": "one H in an oxygen vacancy", "method": "Plane-wave PAW DFT in VASP 6.6.1, with the potentials In_d, Ga_d_GW, Zn, O and H, at 450 eV, in a periodic amorphous cell of about 72 metal atoms, made self-consistent at the one k-point (¼, ¼, ¼). Each run begins with a rough one in PBEsol, which in a charged cell gives a BRMIX warning, as it starts from neutral atoms. Every run is a single point at a structure that r²SCAN relaxed in our DFT code, in a cell that a learned potential had quenched. A defect's structure is a minimum from a search about one site. It needn't be the lowest there, nor its charge the stable one. The cell has one defect for about 100 O, and a uniform background cancels any charge. Its O are matched to the perfect film's by the least movement, which also names any vacant site, and a distance from the defect is from the nearest of that site and its H. r²SCAN and LAK are meta-GGAs, and HSE06 is a screened hybrid. A quadrupole coupling, as NMR sees it, is C_Q = eQV_zz/h, where V_zz is the largest principal value in size of the electric field gradient at the nucleus, with the atoms at rest and no spin. η is that tensor's asymmetry, from 0 to 1, and near 1 the sign of C_Q means little. Q is 2.85783 for ²H, −25.58 for ¹⁷O, 772 for ¹¹⁵In, 107 for ⁷¹Ga and 122 for ⁶⁷Zn, in mb (Pyykkö, Mol. Phys. 116, 1328, 2018), the last good to 8%. The cores are frozen, so their polarisation is left out. The atoms described are any H, any hydroxyl's O, the nearest metal to any H on metal and, where electrons are trapped, the nearby metal or pair of metals whose spheres gain most s electrons in r²SCAN. Beside an H, those must also match the metals that hold the electrons in our DFT code. If that leaves no O or no metal, the most changed one is added, which is that within 4 Å whose 1s level the defect moves most, up or down. In, Ga and Zn count as bonded to O within 2.65, 2.35 and 2.5 Å, and to H within 2.45, 2.2 and 2.25, and H to O within 1.3.", "film's_making": "The film is modelled by 8 cubic, periodic and stoichiometric cells of 168 atoms, with no surface and no hydrogen of their own. A learned potential cooled each from a melt, at 3 K/ps from 1,900 to 700 K, at no pressure. r²SCAN relaxed the cells to zero pressure, though a cube keeps a shear stress of about 1 GPa, and aged them: it put a vacancy (neutral, and +2) or a proton at each O, or a hydride beside each metal atom, relaxed, undid that and relaxed again, and kept any form that was over 0.04 eV lower with no O–O or metal–metal bond. A wider search can still find lower ones. A sputtered or ALD film isn't made so, and its structure may differ.", "known_errors": "Against PySCF's r²SCAN with all electrons in 11 small molecules, the gradients at In, Ga and Zn were on average 10 to 12% too small with the usual potentials, and 2 to 4% with semicore ones, which free the next s and p shells. With either they were about 4% too small at O, and 3% too large at H. In four cells of amorphous InGaZnO₄, semicore potentials raised In's by 10%, Ga's by 9% and Zn's by 4%. No value here is corrected for that. In five defects' cells with the usual potentials, a cutoff of 600 eV or four k-points moved an element's in r²SCAN by under 1% on average. No larger cell was tried, and no second code has repeated a film.", "lab_check": "Against seven measured couplings of Zn, Ga and O in crystalline oxides and hydroxides, r²SCAN's median miss was 20%, which misses our bar of 15%, LAK's 20% and HSE06's 18%. r²SCAN's were 20 to 26% too small at three Ga, 43% at the one Zn, and up to 17% too large at three O. With semicore potentials, which we tried afterwards, its median miss was 18%. We found none at In or H, or in a film.", "series": "Quadrupole couplings: single H atoms in oxygen vacancies in amorphous InGaZnO₄ (cooled at 3 K/ps)", "cell": {"name": "cell 4, site 88", "atoms_with_no_defect": "In24 Ga24 Zn24 O96", "side_Å": 12.76, "film's_density_g/cm³": 5.88}, "charge": "−1", "hydrogen_is": "H on metal", "metals_about_the_vacant_site_in_the_perfect_film": "In2Ga", "atoms_within_4_Å_of_the_defect_or_described_below,_by_their_numbers_in_this_cell,_xyz_in_Å": "the vacant site: 0.30 1.26 0.50; H 167: 0.00 0.00 0.00; Ga 47: 0.54 2.84 1.19; In 2: 0.43 1.56 -1.22; In 20: 1.36 -0.65 0.94; O 99: -2.05 -0.94 0.69; O 152: -1.32 0.13 -2.14; Ga 33: -2.50 0.16 -0.77; O 122: 2.36 -0.04 -1.27; O 132: 0.77 -2.57 0.30; O 103: 2.65 0.78 1.88; O 84: -1.09 3.71 1.08; O 133: 0.25 -0.52 2.87; O 129: 0.60 2.65 3.10; O 135: -2.80 1.77 0.07; In 23: -1.20 -2.93 0.22; O 118: 2.27 2.88 -1.63; Zn 62: -1.99 -0.24 2.69; O 96: 1.96 4.23 1.07; In 4: 1.65 0.88 3.72; O 128: -1.11 3.02 -2.24; O 141: 0.72 1.40 -3.47; O 120: 0.69 -1.84 -3.37; In 11: -2.46 3.79 -0.65; O 105: -1.60 -3.08 -1.82; Zn 71: 3.60 -1.49 -0.48", "about_this_form": ["A wider search in r²SCAN has since found a lower form at this site and charge.", "In r²SCAN this form's highest filled level lies over the conduction edge or within 0.3 eV of it, so in a larger cell the band may take its electrons.", "Its H is bonded as at charge +1, and metals nearby trap the two further electrons. Except in Ga-rich films with no In, such forms nearly always lie over their site's form at +1 in HSE06, even with the Fermi level at the conduction edge."], "nuclei": [{"nucleus": "²H of atom 167", "is": "an H on metal", "neighbours_(and_how_many_O_each_metal_has)": "In at 1.77 Å (5 O), In at 2.03 Å (5 O); nearest O at 2.36 and 2.52 Å", "C_Q_MHz": {"r²SCAN": 0.057, "LAK": 0.06, "HSE06": 0.058}, "η": {"r²SCAN": 0.41, "LAK": 0.43, "HSE06": 0.41}}, {"nucleus": "¹⁷O of atom 118", "is": "the most changed O within 4 Å", "neighbours_(and_how_many_O_each_metal_has)": "Ga at 1.84 Å (5 O), Zn at 2.01 Å (4 O), In at 2.13 Å (6 O), In at 2.30 Å (5 O)", "from_the_defect_Å": 3.32, "in_the_perfect_film": "Ga at 1.85 Å (5 O), Zn at 2.08 Å (4 O), In at 2.16 Å (6 O), In at 2.19 Å (6 O)", "moved_from_there_Å": 0.24, "in_the_perfect_film_in_r²SCAN": {"C_Q_MHz": -2.5, "η": 0.94}, "C_Q_MHz": {"r²SCAN": -2.96, "LAK": -2.86, "HSE06": -3.12}, "η": {"r²SCAN": 0.36, "LAK": 0.34, "HSE06": 0.37}}, {"nucleus": "¹¹⁵In of atom 20", "is": "the nearest metal to an H on metal", "neighbours": "O at 2.10, 2.15, 2.23, 2.32 and 2.50 Å; H at 1.77 Å; nearest metal Zn at 2.78 Å", "from_the_defect_Å": 1.77, "in_the_perfect_film": "O at 2.07, 2.12, 2.14, 2.20, 2.36 and 2.42 Å; nearest metal Zn at 2.82 Å", "moved_from_there_Å": 0.18, "in_the_perfect_film_in_r²SCAN": {"C_Q_MHz": -252, "η": 0.36}, "C_Q_MHz": {"r²SCAN": 285, "LAK": 284, "HSE06": 301}, "η": {"r²SCAN": 0.59, "LAK": 0.59, "HSE06": 0.56}}, {"nucleus": "⁷¹Ga of atom 47", "is": "a metal with a share of the trapped electrons", "neighbours": "O at 1.86, 1.92 and 1.99 Å; nearest metal In at 2.73 Å", "from_the_defect_Å": 1.74, "in_the_perfect_film": "O at 1.82, 1.84, 1.84 and 1.93 Å; nearest metal Zn at 3.05 Å", "moved_from_there_Å": 0.29, "s_electrons_gained_in_r²SCAN": 0.13, "in_the_perfect_film_in_r²SCAN": {"C_Q_MHz": 11.3, "η": 0.97}, "C_Q_MHz": {"r²SCAN": 21.6, "LAK": -23.0, "HSE06": 22.4}, "η": {"r²SCAN": 0.93, "LAK": 0.97, "HSE06": 0.96}}, {"nucleus": "¹¹⁵In of atom 2", "is": "a metal with a share of the trapped electrons", "neighbours": "O at 2.27, 2.30, 2.35, 2.44 and 2.51 Å; H at 2.03 Å; nearest metal Ga at 2.73 Å", "from_the_defect_Å": 1.74, "in_the_perfect_film": "O at 2.06, 2.17, 2.17, 2.19, 2.26 and 2.33 Å; nearest metal Zn at 2.98 Å", "moved_from_there_Å": 0.38, "s_electrons_gained_in_r²SCAN": 0.1, "in_the_perfect_film_in_r²SCAN": {"C_Q_MHz": -226, "η": 0.95}, "C_Q_MHz": {"r²SCAN": -238, "LAK": -251, "HSE06": -259}, "η": {"r²SCAN": 0.89, "LAK": 0.84, "HSE06": 0.82}}], "other_atoms_within_4_Å": {"columns": "the atom (and its neighbours), its distance from the defect in Å, C_Q in MHz in the perfect film in r²SCAN, the same here in r²SCAN, LAK and HSE06, and η here in r²SCAN", "rows": ["O 99 (In2GaZn) 2.36 2.10 2.11 2.09 2.08 0.31", "O 152 (In3Ga) 2.52 4.27 4.03 3.87 4.15 0.77", "Ga 33 (4 O) 2.62 -15.0 -18.0 -18.2 -18.8 0.64", "O 122 (In4Zn) 2.68 -2.33 -2.33 -2.21 -2.40 0.78", "O 132 (In2Zn) 2.70 4.33 -3.52 -3.21 -3.77 0.91", "O 103 (In3) 2.77 4.22 4.57 4.30 4.83 0.50", "O 84 (InGa2) 2.88 5.38 4.50 4.19 4.74 0.51", "O 133 (In2GaZn) 2.93 -2.53 -2.43 -2.24 -2.60 0.55", "O 129 (In2GaZn) 2.97 -2.27 -2.60 -2.43 2.68 0.96", "O 135 (InGa2) 3.17 6.19 5.60 5.23 5.80 0.21", "In 23 (5 O) 3.18 -265 -275 -272 -293 0.45", "Zn 62 (5 O) 3.35 -20.0 -18.5 -19.1 -19.3 0.84", "O 96 (Ga3Zn) 3.45 -2.76 2.22 2.09 2.24 0.43", "In 4 (5 O, was 6 O) 3.52 231 200 199 212 0.85", "O 128 (In3Zn) 3.54 -2.29 -2.59 -2.51 -2.67 0.58", "O 141 (In3Zn) 3.80 -1.57 -1.71 -1.66 -1.77 0.54", "O 120 (In2Zn) 3.90 5.13 5.19 4.75 5.45 0.26", "In 11 (6 O) 3.91 155 101 100 106 0.45", "O 105 (In3) 3.92 3.91 4.05 3.76 4.28 0.50", "Zn 71 (4 O) 3.92 -24.9 -24.1 -24.3 -24.8 0.31"]}, "run_times": ["r²SCAN ground state, with core levels and field gradients, in VASP, 2 runs (168 atoms): 581 to 926 s each on 16 vCPUs (AMD EPYC, Intel Xeon).", "LAK ground state, with core levels and field gradients, in VASP (168 atoms): 1,098 s on 16 vCPUs (AMD EPYC).", "HSE06 ground state, with core levels and field gradients, in VASP (168 atoms): 3,087 s on 16 vCPUs (Intel Xeon)."]}